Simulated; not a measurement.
{"series": "CH3* → CH2* + H* on CoAl(110)", "what_changes": "the layer that covers the face", "about": "These values are gathered from the members' own records, and the series may have further members that aren't given here. A pair of members is compared in the methods that have both. The methods disagree on it if two put it in opposite orders, each by more than any stated margin, and it's otherwise too close to tell if one is within that margin. Signs are counted likewise. A percentage is null where the mean size is within the margin. Agreement between methods doesn't show that they're right.", "quantities": [{"quantity": "the top above the reactants, in eV", "methods_and_checks": ["Plane-wave PAW DFT. rev-vdW-DF2 made the structures and vibrations, from starts that learned potentials proposed, and r²SCAN+rVV10, optB88-vdW and RPBE are single points on those structures. optB88-vdW is close kin to rev-vdW-DF2, so their agreement shows little. RPBE has no dispersion, so it binds large fragments too weakly, to the slab and to each other. A star marks what is adsorbed. Energies are electronic, with no zero-point energy unless they say so. PET-MAD ran with D3 dispersion. A covered cell keeps its whole layer, and no barrier to getting through that is counted. Against 15 barriers of small molecules on Ru, Rh, Ir and NiAl, derived from measurements (three are those of functionals that match molecular beams, one of them RPBE), the mean absolute error was 0.41 eV (46% of the mean size) in rev-vdW-DF2, 0.50 (55%) in r²SCAN+rVV10, 0.35 (39%) in optB88-vdW and 0.16 (18%) in RPBE. On average rev-vdW-DF2 put the 7 from the gas 0.56 eV (77%) too low, the 5 splittings on the surface 0.29 eV (31%) too low and the 3 recombinations 0.28 eV (22%) too high. In rev-vdW-DF2, 29 differences between them of over 0.2 eV (0.87 on average) were 58% off, and 86% had the right sign. So rev-vdW-DF2 missed our pass mark (0.2 eV and 25%, with differences under 50% off and 85% right in sign). RPBE met it. Trends between faces are barely tested. No measured case had a halogen, a precursor or a large ligand, or was on Mo or a silicide. That check is of clean faces. Among spectators only two values were checked, water's binding among O on Ru and CO's barrier to burning among O on Rh (with 0.44 of a layer, against the measured 0.5), and the mean absolute error was 0.18 eV (20% of the mean size) in rev-vdW-DF2, 0.33 (37%) in r²SCAN+rVV10, 0.18 (21%) in optB88-vdW and 0.27 (30%) in RPBE. These are too few for a pass."], "members": [{"member": "none", "rev-vdW-DF2": 0.39, "r²SCAN+rVV10": 0.43, "optB88-vdW": 0.43, "RPBE": 0.44}, {"member": "CH3*, 7 in the cell, or 7.7 a nm²", "note": "Its own record lists doubts.", "rev-vdW-DF2": 0.5, "r²SCAN+rVV10": 0.36, "optB88-vdW": 0.56, "RPBE": 0.57}], "agreement": {"margin": 0.05, "all methods but RPBE": {"on_each_member's_sign": {"agree": 2, "disagree": 0}, "on_each_pair's_order": {"agree": 0, "disagree": 1}}, "all methods": {"on_each_member's_sign": {"agree": 2, "disagree": 0}, "on_each_pair's_order": {"agree": 0, "disagree": 1}}, "r²SCAN+rVV10 against rev-vdW-DF2": {"on_each_member's_sign": {"agree": 2, "disagree": 0}, "on_each_pair's_order": {"agree": 0, "disagree": 1}, "mean_difference": -0.05, "mean_absolute_difference_as_percent_of_the_mean_size": 20.2, "mean_absolute_difference_in_changes_between_members_as_percent_of_their_mean_size": 163.6}, "optB88-vdW against rev-vdW-DF2": {"on_each_member's_sign": {"agree": 2, "disagree": 0}, "on_each_pair's_order": {"agree": 1, "disagree": 0}, "mean_difference": 0.05, "mean_absolute_difference_as_percent_of_the_mean_size": 11.2, "mean_absolute_difference_in_changes_between_members_as_percent_of_their_mean_size": 18.2}, "RPBE against rev-vdW-DF2": {"on_each_member's_sign": {"agree": 2, "disagree": 0}, "on_each_pair's_order": {"agree": 1, "disagree": 0}, "mean_difference": 0.06, "mean_absolute_difference_as_percent_of_the_mean_size": 13.5, "mean_absolute_difference_in_changes_between_members_as_percent_of_their_mean_size": 18.2}}}]}